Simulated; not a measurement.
{"formula": "Ca3B2N4", "space_group": "C2/m", "property": "electric field gradients and quadrupole couplings", "method": {"name": "r²SCAN", "program": "dft", "known_error": "In our tests on 74 crystals, 83 quadrupole couplings of various elements lay typically 10% from the measured ones, and within 25% four times in five, though small ones can be far off."}, "notes": ["The gradients are for atoms at rest. Vzz is the tensor's principal value of largest size. A coupling is the size of eQVzz/h, for the isotope's tabulated quadrupole moment Q (Stone, IAEA, INDC(NDS)-0833, 2021). A site's number counts its element's sites in the structure's order.", "The remaining notes are on the crystal's structure and ground state.", "The gap in r²SCAN is typically 20 to 30% too narrow, by our tests."], "caution": "The crystal's structure or ground state is in some doubt; see the notes after the results.", "values": {"sites": {"Ca1": {"Vzz_1e21_V_per_m2": -1.8, "asymmetry": 0.12, "isotope": "43Ca", "quadrupole_coupling_size_MHz": 1.77, "highest_NQR_line_MHz": 0.379}, "Ca2": {"Vzz_1e21_V_per_m2": 3.75, "asymmetry": 0.54, "isotope": "43Ca", "quadrupole_coupling_size_MHz": 3.7, "highest_NQR_line_MHz": 0.769}, "B": {"Vzz_1e21_V_per_m2": -3.57, "asymmetry": 0.01, "Vzz_axis": "along a (towards a neighbouring N)", "isotope": "11B", "quadrupole_coupling_size_MHz": 3.5, "highest_NQR_line_MHz": 1.75}, "N1": {"Vzz_1e21_V_per_m2": -0.98, "asymmetry": 0.38, "isotope": "14N", "quadrupole_coupling_size_MHz": 0.483, "highest_NQR_line_MHz": 0.409}, "N2": {"Vzz_1e21_V_per_m2": -0.62, "asymmetry": 0.25, "isotope": "14N", "quadrupole_coupling_size_MHz": 0.307, "highest_NQR_line_MHz": 0.25}}}, "structure": {"cell": {"a": 11.2, "b": 3.624, "c": 8.058, "beta": 130.3}, "sites": [["Ca", "2a", 0, 0, 0], ["Ca", "4i", 0.3951, 0, 0.5615], ["B", "4i", 0.1906, 0, 0.7713], ["N", "4i", 0.0674, 0, 0.761], ["N", "4i", 0.2961, 0, 0.74]], "relaxed_in": "r²SCAN", "starting_structure": "a calculated one from the Alexandria database"}, "ground_state": {"method": "r²SCAN", "program": "dft", "energy_above_hull_meV_per_atom": 90, "magnetic_order": "none"}, "notes_on_the_results": {"notes": ["By Löwdin's projections, B's p orbital along the axis of Vzz holds 0.81 electrons, and the two across it 0.65 each on average. These counts move charge from anions to cations, so they compare only between sites with like neighbours, and to about 0.03 electron. In our tests an imbalance of under 0.2 electron followed the gradient poorly.", "The remaining notes are on the crystal's structure and ground state.", "The crystal lies 90 meV per atom above another structure of this formula, one from the Materials Project in space group Cmce."]}, "run_times": {"this_property": ["r²SCAN single point with electric field gradients (9 atoms, 300 k-points): 18 s on 4 vCPUs (Intel Xeon).", "r²SCAN single point (9 atoms, 300 k-points): 22 s on 4 vCPUs (Intel Xeon).", "Together these used 2.7 vCPU-minutes."]}}